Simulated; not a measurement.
{"fragment": "Ru(Me-amd)2(CO)", "formula": "RuC9H18N4O", "abbreviations": {"Me-amd": "N,N'-dimethylacetamidinate, C4H9N2"}, "face": "RuAl(100)", "about": "Part of a network of reactions for the thermal atomic layer deposition of RuAl on itself. The slab was cut from the crystal at rev-vdW-DF2's lattice (a = 2.993 Å), and is 8.8 Å thick, with its lowest 57% of atoms held and Al outermost. In rev-vdW-DF2 it had the lowest surface energy of 8 endings of 5 low-index faces that aren't polar, each in its smallest cell, at chemical potentials midway between those of the film's equilibria with its two neighbouring solids. In rev-vdW-DF2's tests of this slab with Cl, CO and an adatom, a finer k-mesh than the energies' moved an energy of adsorption by up to 0.02 eV (0.9%), a wider cell (where the site was the same) by 0.02 eV (0.9%), and more held layers by 0.02 eV (1.2%), where the percentages are of those energies' mean size.", "method": "Plane-wave PAW DFT. rev-vdW-DF2 made the structures and vibrations, from starts that learned potentials proposed, and r²SCAN+rVV10, optB88-vdW and RPBE are single points on those structures. optB88-vdW is close kin to rev-vdW-DF2, so their agreement shows little, and RPBE has no dispersion, so it binds large fragments too weakly. A star marks what is adsorbed. Each fragment is alone in its cell on a clean face, where a film that grows is crowded and rough. Energies are electronic, with no zero-point energy unless they say so. The slab is Al72Ru54, with its lowest 72 atoms held, in a cell of 1.61 nm² by 27.5 Å, with a dipole correction. Its k-mesh is 2×2 shifted for structures and 3×3 for energies, which are extrapolated from a Gaussian smearing of 0.2 eV. Each energy had a search for lower electronic states. rev-vdW-DF2's also tested for a magnet, and the other methods have spin only where it found one. Free molecules and solids were relaxed in rev-vdW-DF2 too, in cells and meshes of their own, and each method has one cutoff for them and the slab. Atoms count as bonded within 1.22 times the sum of their covalent radii plus 0.1 Å, and hollows of different stacking aren't told apart. Wavenumbers are with the slab held still, so by the reduced mass the stretch of a bond to one of its atoms is too low, by up to about half where that atom is much the lighter.", "search": "The learned potential PET-MAD relaxed 112 starts, which were made by docking it at random sites. It then tried 96 changes to the lowest. Another learned potential relaxed 144 more starts. DFT relaxed 3 of the proposed structures.", "known_errors": ["Against 9 binding energies of H, O and small molecules on Ru, Rh and Ir, derived from measurements, the mean absolute error was 0.33 eV (29% of the mean size) in rev-vdW-DF2, 0.49 (43%) in r²SCAN+rVV10, 0.33 (29%) in optB88-vdW and 0.29 (25%) in RPBE. In rev-vdW-DF2, all of them were too strong. RPBE's error is mostly that of NH₃ and two alkanes, which it binds too weakly or not at all. In rev-vdW-DF2, 7 differences between them of over 0.2 eV (0.61 on average) were 25% off, and 100% had the right sign. So rev-vdW-DF2 missed our pass mark (0.2 eV and 25%, with differences under 50% off and 85% right in sign). Trends between faces are barely tested. No measured case had a halogen, a precursor or a large ligand, or was on Mo or a compound.", "In all 26 whole reactions that were checked against tabulated enthalpies (of metal halides, carbonyls and RuO₄), all four methods put the way from the gaseous precursor to the film too far uphill, by a mean 1.6 to 1.9 eV a molecule (47% to 57% of the mean size). Their spread doesn't show this error, and how it's shared among the steps is unknown.", "A random 75 early fragments were searched again, about three times as hard and from another seed. In rev-vdW-DF2 that found a state over 0.1 eV lower (3% of a mean formation energy) in 6 of them, by at most 0.8 eV. The larger ones among them had had about 50 to 65 starts on PET-MAD, where later ones have 112."], "first_starts_that_became_something_else_on_PET-MAD": {"Ru(Me-amd)(CO)* + Me-amd*": 2, "Ru(cyclo[C(CH3)(NCH3)C(O)N(CH3)])(Me-amd)*": 1, "Ru(CH3NC(CH3)N(CH3)CO)(Me-amd)*": 1}, "formation_energy_eV": {"reaction": "Ru(solid) + 9 CH4(g) + 4 NH3(g) + H2O(g) → Ru(Me-amd)2(CO)* + 16 H2(g)", "rev-vdW-DF2": 6.89, "r²SCAN+rVV10": 8.21, "optB88-vdW": 6.36, "RPBE": 11.11, "range": "4.75 eV, 58% of their mean size (1.85 eV without RPBE)", "signs": "agree"}, "in_rev-vdW-DF2": {"bonded": "Ru to 4 Al; N to 1 Al (×4)", "bonds_to_the_slab_Å": {"Ru1–Al(s)": [2.55, 2.73, 3.08, 3.12], "N6–Al(s)": [2.01], "N12–Al(s)": [2.01], "N21–Al(s)": [1.97], "N27–Al(s)": [2.0]}, "own_bonds_Å": {"C2–N6": 1.47, "N6–C7": 1.31, "C7–C8": 1.51, "Ru1–N12": 2.24, "C7–N12": 1.4, "N12–C13": 1.48, "Ru1–N21": 2.16, "C17–N21": 1.47, "Ru1–C22": 2.12, "N21–C22": 1.41, "C22–C23": 1.51, "Ru1–N27": 2.44, "C22–N27": 1.39, "N27–C28": 1.47, "Ru1–C32": 1.83, "C32–O33": 1.18}, "bader_charge_e": -2.39, "bader_charges_e": {"Ru1": 0.08, "C2": 0.31, "N6": -1.33, "C7": 0.98, "C8": 0.01, "N12": -1.26, "C13": 0.29, "C17": 0.31, "N21": -1.25, "C22": 0.68, "C23": 0.04, "N27": -1.28, "C28": 0.32, "C32": 0.74, "O33": -1.17}, "work_function_eV": {"clean": 3.39, "with_it": 2.87}, "largest_move_of_a_slab_atom_Å": 0.22, "poses_and_their_eV_above_it_on_the_structures_mesh": [["Ru to 4 Al; N to 1 Al (×4)", 0.0], ["Ru to 4 Al; N to 1 Al (×4)", 0.21], ["Ru to 3 Al; N to 1 Al (×4)", 0.81]], "structure_Å": "Ru1 0.00 0.00 2.04; C2 4.16 2.75 2.92; H3 4.85 2.37 3.68; H4 3.39 3.36 3.41; H5 4.71 3.41 2.24; N6 3.56 1.66 2.13; C7 2.87 0.76 2.79; C8 2.80 0.80 4.30; H9 3.76 0.49 4.74; H10 2.59 1.82 4.65; H11 2.00 0.15 4.67; N12 2.22 -0.28 2.12; C13 2.47 -1.57 2.80; H14 1.99 -1.63 3.79; H15 3.55 -1.73 2.92; H16 2.07 -2.37 2.17; C17 -2.98 0.51 2.82; H18 -2.50 0.91 3.72; H19 -3.94 0.03 3.08; H20 -3.19 1.38 2.17; N21 -2.12 -0.41 2.07; C22 -1.41 -1.36 2.85; C23 -1.82 -1.61 4.28; H24 -0.99 -2.01 4.86; H25 -2.64 -2.35 4.30; H26 -2.16 -0.70 4.77; N27 -0.70 -2.33 2.16; C28 -0.21 -3.45 2.97; H29 -1.05 -4.07 3.34; H30 0.39 -3.13 3.84; H31 0.42 -4.10 2.34; C32 0.02 1.47 3.13; O33 0.07 2.46 3.76; Al(s) -0.27 1.68 0.14; Al(s) 1.92 -0.39 0.14; Al(s) -2.38 -0.44 0.12; Al(s) -0.36 -2.49 0.20; Al(s) 3.89 1.68 0.15"}, "run_times": ["a search for a fragment's poses with the learned potential PET-MAD (159 atoms): 2,907 s on 16 vCPUs (Intel Xeon).", "relaxations with a learned potential, and not DFT (159 atoms): 44 s on one shared H100.", "rev-vdW-DF2 relaxation of a slab, 4 runs (126 to 159 atoms): 84 to 513 s each on 16 vCPUs (AMD EPYC).", "rev-vdW-DF2 single point on a slab, with a search for lower electronic states, 3 runs (126 to 159 atoms): 52 to 442 s each on 16 vCPUs (AMD EPYC).", "r²SCAN+rVV10 single point on a slab, with a search for lower electronic states, 2 runs (126 to 159 atoms): 258 to 325 s each on 16 vCPUs (AMD EPYC).", "optB88-vdW single point on a slab, with a search for lower electronic states, 2 runs (126 to 159 atoms): 91 to 119 s each on 16 vCPUs (AMD EPYC).", "RPBE single point on a slab, with a search for lower electronic states, 2 runs (126 to 159 atoms): 63 to 98 s each on 16 vCPUs (AMD EPYC, Intel Xeon).", "rev-vdW-DF2 force constants of an adsorbate by finite differences in the DFT code, 6 runs (159 atoms): 1,186 to 3,832 s each on 16 vCPUs (AMD EPYC, Intel Xeon)."]}